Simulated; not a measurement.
{"formula": "Ca2CeO4", "space_group": "Pbam", "property": "relaxed structure and formation energy", "method": {"name": "r²SCAN", "program": "dft", "known_error": "On oxides and halides in our tests, it missed measured formation enthalpies by 0.07 eV per atom and volumes by 1% on average."}, "notes": ["A learned potential took the relaxation's first steps, and DFT finished it. No distortion of lower symmetry was looked for, except any that an order of spins or orbitals brings, so the crystal may be unstable against one.", "The hull is built from a list of measured and predicted phases of these elements, in the same method. Most of those were relaxed by a learned potential and then loosely by DFT, which in a few left the potential's cell as it was.", "A label such as O1 counts that element's sites, in the structure's order.", "The formation energy is relative to fcc Ca, fcc Ce and O₂ molecules.", "The relaxed crystal is itself among the listed phases, one from the Materials Project.", "The gap in r²SCAN is typically 20 to 30% too narrow, by our tests."], "structure": {"cell": {"a": 5.81, "b": 9.91, "c": 3.518}, "sites": [["Ca", "4g", 0.0602, 0.3217, 0], ["Ce", "2b", 0, 0, 0.5], ["O", "4g", 0.2414, 0.0391, 0], ["O", "4h", 0.1549, 0.7969, 0.5]], "relaxed_in": "r²SCAN", "before_relaxation": {"source": "a calculated one from the Materials Project", "space_group": "Pbam", "cell": {"a": 5.849, "b": 10.027, "c": 3.533}, "sites": [["Ca", "4g", 0.0614, 0.3215, 0], ["Ce", "2b", 0, 0, 0.5], ["O", "4g", 0.2403, 0.0407, 0], ["O", "4h", 0.1525, 0.7983, 0.5]]}}, "values": {"formation_energy_eV_per_atom": -3.394, "energy_above_hull_meV_per_atom": 39, "cohesive_energy_eV_per_atom": 6.18, "band_gap_eV": 2.45, "gap_is_direct": false, "least_direct_gap_eV": 2.53, "density_g_per_cm3": 4.66, "volume_Å3_per_atom": 14.47, "magnetic_order": "none", "dimensions_of_bonding": 3, "is_polar": false, "nearest_neighbours_Å": {"Ce–O": 2.2, "Ca–O": 2.31}, "neighbours": {"Ca": "7 O (6 at 2.31 to 2.46 and 1 at 2.99 Å)", "Ce": "6 O (2 at 2.20 and 4 at 2.28 Å) [CeO₆ octahedron, angles 79 to 101°]", "O1": "2 Ce at 2.28 Å and 3 Ca (1 at 2.31, 1 at 2.44 and 1 at 2.99 Å)", "O2": "1 Ce at 2.20 Å and 4 Ca (2 at 2.43 and 2 at 2.46 Å)"}, "shortest_distances_of_other_pairs_Å": {"Ca–Ca": 3.23, "Ce–Ce": 3.52, "Ca–Ce": 3.57}, "lowest_mixture_of_other_formulas": [{"formula": "CaO", "space_group": "Fm-3m", "share_of_atoms": 0.571, "formation_energy_eV_per_atom": -3.219, "structure_is_from": "the Materials Project"}, {"formula": "CeO2", "space_group": "Fm-3m", "share_of_atoms": 0.429, "formation_energy_eV_per_atom": -3.718, "structure_is_from": "the Materials Project"}], "energy_above_that_mixture_meV_per_atom": 39}, "notes_on_the_results": {"notes": ["Through its 7 O, Ca shares faces with 2 Ca, edges with 3 Ca and 4 Ce, and corners with 6 Ca and 2 Ce. Through its 6 O, Ce shares edges with 8 Ca and 2 Ce, and corners with 4 Ca.", "Learned potentials relaxed some other structures of this formula and put them higher, and DFT didn't calculate them. The nearest is in space group Pbca, and is estimated to lie about 65 meV per atom higher.", "No moments survive from a start with parallel spins.", "The band gap is indirect, from the zone-boundary point k = (0, 0, 0.5) to the zone-boundary point k = (0.5, 0.5, 0). The least direct gap lies at Γ. Here k is in the reciprocal axes of the conventional cell."]}, "run_times": {"relaxation_and_ground_state": ["The learned potential PET-MAD, first guess at the structure, which DFT may not use (14 atoms): 9 s on 4 vCPUs (Intel Xeon).", "r²SCAN single point, 2 runs (14 atoms): 28 s (192 k-points) and 51 s (48 k-points, spin-polarised) on 4 vCPUs.", "r²SCAN relaxation (14 atoms, 48 k-points, 6 steps): 27 s on 4 vCPUs (AMD EPYC 9R45).", "r²SCAN single point with band energies, 2 runs (14 atoms, 48 k-points): 15 s (bands at 22 k-points) and 27 s (bands at 85 k-points) on 4 vCPUs (Intel Xeon 6975P-C).", "Together these used 10 vCPU-minutes."]}}